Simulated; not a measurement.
{"formula": "SiO2", "space_group": "I-42d", "property": "point defect", "of": {"defect": "F on O's site"}, "method": {"name": "HSE06 supercell at one k-point, with the atoms held where r²SCAN left them after a search in PBEsol, and corrected for its size", "program": "VASP 6.6.1, with our DFT code for the band gap and the permittivities, and pydefect 0.10.1 for the correction", "known_error": "Twenty donors' levels were 0.13 eV from measured ones on average, but the eight deeper than 0.1 eV were 0.3 off and the worst 1.2."}, "notes": ["Charges from +1 to −1 were calculated, in a supercell of 48 atoms whose images lie 9.9 Å apart. There, at one mean-value k-point, away from Γ, VASP relaxed nine defect structures with PBEsol, and then, with r²SCAN, the best at each charge that the defect held. A relaxation stops, often at its first step in the second functional, once it is predicted to gain under 4 meV more in the first or 8 meV in the second, and that gain is counted. One that runs out of steps may have up to 50 meV left. The size correction (after Kumagai and Oba) uses a static permittivity of 3.7 to 3.9 by axis.", "Only the nearest neighbours are listed, so longer bonds may be left out.", "The remaining notes are on the crystal's structure and ground state.", "A real form can lie above another if it is made at high pressure or temperature. DFT can also misrank two forms, as r²SCAN puts rutile above anatase, and hcp Co above bcc.", "The gap in r²SCAN is typically 20 to 30% too narrow, by our tests."], "caution": "Some of these results are doubtful; see the notes after them.", "structure": {"cell": {"a": 4.951, "c": 7.315}, "sites": [["Si", "4a", 0, 0, 0], ["O", "8d", 0.0972, 0.25, 0.125]], "relaxed_in": "r²SCAN", "starting_structure": "a calculated one from the Materials Project"}, "values": {"host_band_gap_eV": 7.71, "stable_charges": [1, -1], "further_charges_may_be_stable": true, "transition_levels": [{"charges": "+1/-1", "above_valence_band_eV": 5.22, "below_conduction_band_eV": 2.49}]}, "ground_state": {"method": "r²SCAN", "program": "our DFT code", "energy_above_hull_meV_per_atom": 6, "magnetic_order": "none"}, "notes_on_the_results": {"notes": ["VASP then ran HSE06 on three of the defect's structures and on the perfect cell, with the atoms held. Those are the states that were stable in r²SCAN or might become so, and the hybrid hasn't tested any other charge. The valence-band top is the perfect cell's highest level, moved by r²SCAN's step from its k-point to the true top, and the gap of 7.7 eV is HSE06's by our DFT code.", "As the Fermi level rises through the gap, the defect's charge goes from +1 to −1. (+1/−1) lies 5.22 eV above the valence-band top and 2.49 eV below the conduction-band bottom. It takes more than one electron at once, but there the charge 0 lies 0.06 eV higher, so near that a negative U isn't shown.", "Counting from the valence-band top, the study from r²SCAN's energies, in the same gap, has (+1/−1) at 5.20 eV.", "At a charge of +1, it has 2 Si at 1.75 Å, where O had 2 Si at 1.61 Å. At a charge of −1, it has 1 Si at 1.74 Å, where O had 2 Si at 1.61 Å (of which 1 Si is now 2.68 Å away), and lies 1.8 Å off the site.", "At a charge of 0 at least one starting structure didn't settle, or rearranged the whole cell, and is left out.", "HSE06 often makes so wide a gap too narrow, by a few tenths of an eV or, in the widest, by over 2 eV, so levels may lie further from one edge or both than is given, and one just inside the true gap may be missed.", "The remaining notes are on the crystal's structure and ground state.", "The crystal lies 6 meV per atom above another structure of this formula, a measured one (COD 9005017) in space group P3_221."]}, "run_times": {"this_property": ["Our DFT code, r²SCAN single point (6 atoms, 5×5×5 k-mesh): 5 s on 4 vCPUs (AMD EPYC).", "Our DFT code, HSE06 single point (6 atoms, 75 k-points): 6 s on 16 vCPUs (AMD EPYC).", "Our DFT code, r²SCAN single point with band energies (6 atoms, 6×6×6 k-mesh, bands at 4 k-points): 5 s on 4 vCPUs (AMD EPYC).", "Our DFT code, r²SCAN DFPT Γ-point phonons, permittivity and Born charges with their ground state (6 atoms, 5×5×5 k-mesh, further k-points of its own for the field's response): 15 s on 4 vCPUs (AMD EPYC).", "pydefect, finite-size charge corrections, 10 runs: 1 to 4 s each on 4 vCPUs, summing to 29 s.", "Its runs, timed or not, include those on the perfect crystal, and the semilocal search for the defect's structures."]}}